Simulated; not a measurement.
{"formula": "Zn2P2O7", "space_group": "C2/m", "property": "electronic permittivity and Born charges", "method": {"name": "HSE06 perturbation theory, with the ions held, on the structure from r²SCAN", "program": "dft", "known_error": "In our tests of HSE06 on 19 crystals without moments, the electronic permittivity was typically 2% from the measured one, and at worst 35% too low."}, "notes": ["The indices and the reflectance, at normal incidence, hold well below the gap and above the vibrations, and the polarisability is by Clausius and Mossotti's relation. A single permittivity is a mean over directions, and the single index and the reflectance follow from the mean electronic permittivity. The principal indices are listed lowest first, and the birefringence is their spread.", "Tensors have x along a and y in the plane of a and b, and a Born tensor is that of the atom at its site's listed position, with a row for each direction of the field. An element's sites are numbered in the structure's order.", "The structure's stability wasn't tested in HSE06.", "The remaining notes are on the crystal's structure and ground state.", "A real form can lie above another if it is made at high pressure or temperature. DFT can also misrank two forms, as r²SCAN puts rutile above anatase, and hcp Co above bcc.", "The gap in r²SCAN is typically 20 to 30% too narrow, by our tests."], "values": {"electronic_permittivity": 2.94, "refractive_index": 1.71, "principal_refractive_indices": [1.7, 1.713, 1.728], "birefringence": 0.027, "reflectance_below_the_gap": 0.069, "electronic_polarisability_Å3_per_formula_unit": 11.1, "electronic_permittivity_tensor": [[2.97, 0, 0.03], [0, 2.94, 0], [0.03, 0, 2.9]], "born_charges_e": [{"site": "Zn", "mean": 2.48, "tensor": [[2.48, 0, 0.12], [0, 2.59, 0], [0.15, 0, 2.38]]}, {"site": "P", "mean": 3.93, "tensor": [[4.24, 0, -0.08], [0, 3.65, 0], [-0.18, 0, 3.91]]}, {"site": "O1", "mean": -2.07, "tensor": [[-4.01, 0, 0.85], [0, -0.97, 0], [0.82, 0, -1.25]]}, {"site": "O2", "mean": -1.84, "tensor": [[-1.63, 0, -0.66], [0, -1.5, 0], [-0.56, 0, -2.37]]}, {"site": "O3", "mean": -1.77, "tensor": [[-1.54, -0.06, 0.1], [0, -2.13, 0.65], [0.09, 0.7, -1.65]]}]}, "structure": {"cell": {"a": 6.564, "b": 8.264, "c": 4.512, "beta": 104.86}, "sites": [["Zn", "4g", 0, 0.3094, 0], ["P", "4i", 0.2157, 0, 0.4071], ["O", "2c", 0, 0, 0.5], ["O", "4i", 0.382, 0, 0.7136], ["O", "8j", 0.2224, 0.153, 0.222]], "relaxed_in": "r²SCAN", "starting_structure": "a calculated one from the Materials Project"}, "ground_state": {"method": "r²SCAN", "program": "dft", "energy_above_hull_meV_per_atom": 10, "magnetic_order": "none"}, "notes_on_the_results": {"notes": ["The remaining notes are on the crystal's structure and ground state.", "The crystal lies 10 meV per atom above another structure of this formula, one from the Materials Project in space group Pbcm."]}, "run_times": {"this_property": ["HSE06 single point (11 atoms, 24 k-points): 7 s on 16 vCPUs (AMD EPYC).", "HSE06 DFPT permittivity and Born charges with their ground state (11 atoms, 24 k-points, 96-point k-mesh for the field's response in a reduced basis, 3×3×3 k-mesh for the exact exchange in that response): 16 min on 16 vCPUs (AMD EPYC).", "Together these used 4.4 vCPU-hours."]}}